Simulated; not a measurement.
{"formula": "P", "space_group": "Imma", "property": "electric field gradients and quadrupole couplings", "method": {"name": "r²SCAN", "program": "dft", "known_error": "In our tests on 74 crystals, 83 quadrupole couplings of various elements lay typically 10% from the measured ones, and within 25% four times in five, though small ones can be far off."}, "notes": ["The gradients are for atoms at rest. Vzz is the tensor's principal value of largest size."], "caution": "The crystal's structure or ground state is in some doubt; see the notes after the results.", "values": {"sites": {"P": {"Vzz_1e21_V_per_m2": -2.02, "asymmetry": 0.66, "Vzz_axis": "along c"}}}, "structure": {"cell": {"a": 3.4, "b": 5.05, "c": 3.734}, "sites": [["P", "4e", 0, 0.25, 0.0524]], "relaxed_in": "r²SCAN", "starting_structure": "a calculated one from the Open Quantum Materials Database"}, "ground_state": {"method": "r²SCAN", "program": "dft", "energy_above_hull_meV_per_atom": 116, "magnetic_order": "none"}, "notes_on_the_results": {"notes": ["By Löwdin's projections, P's p orbital along the axis of Vzz holds 1.14 electrons, and the two across it 1.07 each on average. These counts move charge from anions to cations, so they compare only between sites with like neighbours, and to about 0.03 electron. In our tests an imbalance of under 0.2 electron followed the gradient poorly.", "The remaining notes are on the crystal's structure and ground state.", "The crystal lies 116 meV per atom above another structure of this formula, in space group P2/c, whose strongest bonds, judged by their lengths, form layers."]}, "run_times": {"this_property": ["r²SCAN single point with electric field gradients (2 atoms, 33×33×33 k-mesh): 11 s on 16 vCPUs (Intel Xeon).", "r²SCAN single point with electric field gradients (2 atoms, 12,288 k-points): 9 s on 4 vCPUs (Intel Xeon).", "r²SCAN single point (2 atoms, 20×20×20 k-mesh): 20 s on 4 vCPUs (Intel Xeon).", "Together these used 4.9 vCPU-minutes."]}}